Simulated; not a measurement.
{"formula": "Ru2TiGa", "space_group": "P4/mmm", "property": "relaxed structure and formation energy", "method": {"name": "r²SCAN", "program": "dft", "known_error": "On alloys and other crystals with few anions or none in our tests, it missed measured formation enthalpies by 0.05 eV per atom and volumes by 1.5% on average. Its competing phases and elements may have used any of our builds. Put on one zero, their energies agreed within 0.13 meV per atom in nine of ten, but about one magnetic run in fifty ended in another state."}, "notes": ["A learned potential took the relaxation's first steps, and DFT finished it. No distortion of lower symmetry was looked for, except any that an order of spins or orbitals brings, so the crystal may be unstable against one.", "The hull is built from a list of measured and predicted phases of these elements, in the same method. Most of those were relaxed by a learned potential and then loosely by DFT, which in a few left the potential's cell as it was.", "In our tests the cohesive energies of 22 transition metals missed by 0.4 eV per atom on average, and a compound carries its elements' errors in proportion.", "The states at the Fermi level are averaged over about 0.1 eV.", "The formation energy is relative to hcp Ru, ω-Ti (lower in r²SCAN than its usual form) and α-Ga."], "values": {"formation_energy_eV_per_atom": -0.658, "energy_above_hull_meV_per_atom": 24, "cohesive_energy_eV_per_atom": 5.69, "band_gap_eV": 0.0, "states_at_fermi_level_per_eV_per_atom": 0.65, "unenhanced_sommerfeld_coefficient_mJ_per_K2_per_mol_of_atoms": 1.54, "density_g_per_cm3": 9.52, "volume_Å3_per_atom": 13.94, "magnetic_order": "none", "dimensions_of_bonding": 3, "is_polar": false, "nearest_neighbours_Å": {"Ru–Ga": 2.61, "Ru–Ti": 2.64}, "neighbours": {"Ru": "4 Ga at 2.61 Å, 4 Ti at 2.64 Å and 6 Ru (1 at 2.95, 1 at 3.03 and 4 at 3.05 Å)", "Ti": "8 Ru at 2.64 Å, 2 Ga at 2.99 Å and 4 Ti at 3.05 Å", "Ga": "8 Ru at 2.61 Å, 2 Ti at 2.99 Å and 4 Ga at 3.05 Å"}, "lowest_mixture_of_other_formulas": [{"formula": "Ti2Ru3Ga", "space_group": "P-3m1", "share_of_atoms": 0.6, "formation_energy_eV_per_atom": -0.754, "structure_is_by_analogy": true}, {"formula": "TiRu4Ga3", "space_group": "I4/mmm", "share_of_atoms": 0.4, "formation_energy_eV_per_atom": -0.538, "structure_is_from": "Alexandria"}], "energy_above_that_mixture_meV_per_atom": 10}, "structure": {"cell": {"a": 3.054, "c": 5.979}, "sites": [["Ru", "2g", 0, 0, 0.2537], ["Ti", "1c", 0.5, 0.5, 0], ["Ga", "1d", 0.5, 0.5, 0.5]], "relaxed_in": "r²SCAN", "before_relaxation": {"source": "a calculated one from the Open Quantum Materials Database", "space_group": "P4/mmm", "cell": {"a": 3.071, "c": 6.029}, "sites": [["Ru", "2g", 0, 0, 0.2518], ["Ti", "1c", 0.5, 0.5, 0], ["Ga", "1d", 0.5, 0.5, 0.5]]}}, "notes_on_the_results": {"notes": ["The crystal lies 24 meV per atom above another structure of this formula, one from the Materials Project in space group Fm-3m. That structure has a formation energy of −0.682 eV per atom and 13.9 Å³ per atom, and is listed with 4 atoms in its primitive cell. On its own mesh of k-points, that structure's gap is zero in r²SCAN.", "No lower state came from starting with parallel spins."]}, "run_times": {"relaxation_and_ground_state": ["The learned potential PET-MAD, first guess at the structure, which DFT may not use (4 atoms): 8 s on 4 vCPUs (AMD EPYC).", "r²SCAN single point, 4 runs (4 atoms): from 4 s (512 k-points, light settings) to 13 s (512 k-points, spin-polarised, light settings) on 4 vCPUs (Intel Xeon), summing to 33 s.", "r²SCAN relaxation (4 atoms, 648 k-points, 8 steps): 15 s on 4 vCPUs (Intel Xeon).", "r²SCAN relaxation (4 atoms, 3,872 k-points, 4 steps): 13 s on 16 vCPUs (Intel Xeon).", "r²SCAN single point with band energies (4 atoms, 810 k-points, bands at 337 k-points): 17 s on 4 vCPUs (Intel Xeon).", "Together these used 8.3 vCPU-minutes."]}}